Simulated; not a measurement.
{"formula": "AlH3", "space_group": "Pnnm", "property": "lattice thermal conductivity", "of": {"temperature_K": 600}, "method": {"name": "the phonons' Boltzmann equation with three-phonon, four-phonon and isotope scattering, and wave-like tunnelling between branches, on forces from r²SCAN", "program": "The DFT code, phono3py 4.13 and FourPhonon 1.3, with our own scripts for the force constants", "known_error": "In our tests near 300 K, some in PBEsol, crystals that were too anharmonic for this method or had imaginary modes came out at 0.3 to 4 times the measured value."}, "notes": ["An element's sites are numbered in the order in which the structure lists them.", "Wavevectors q are in the reciprocal axes of the conventional cell.", "The remaining notes are on the crystal's structure and ground state.", "A real form can lie above another if it is made at high pressure or temperature. DFT can also misrank two forms, as r²SCAN puts rutile above anatase, and hcp Co above bcc.", "The gap in r²SCAN is typically 20 to 30% too narrow, by our tests."], "caution": "Some of these results are doubtful; see the notes after them.", "values": {"conductivity_W_per_m_K": null}, "structure": {"cell": {"a": 5.383, "b": 7.342, "c": 5.753}, "sites": [["Al", "2a", 0, 0, 0], ["Al", "4g", 0.2882, 0.4138, 0], ["H", "2c", 0, 0.5, 0], ["H", "4g", 0.1768, 0.1982, 0], ["H", "4g", 0.4009, 0.6377, 0], ["H", "8h", 0.2017, 0.9148, 0.2017]], "relaxed_in": "r²SCAN", "starting_structure": "a measured one from the Crystallography Open Database"}, "ground_state": {"method": "r²SCAN", "program": "dft", "energy_above_hull_meV_per_atom": 15, "magnetic_order": "none"}, "notes_on_the_results": {"notes": ["The conductivity isn't settled, since at 600 K the calculated widths of its phonons are on average 8.3% of their frequencies, and we trust this perturbation theory only up to 8%. Without four-phonon scattering, whose calculated rates are unsure once they are so high, the mean width would be 5.5%. The fitted force constants give no imaginary phonon.", "The solution itself came to 5.93 W/(m K), as a mean over directions. That and the figures below may be far off, and count as no values. In our tests, crystals that were too anharmonic mostly came out at 0.4 to 0.9 times their measured conductivities, but CuI at 4 times. The force constants were fitted to the forces in 58 randomly displaced supercells, with Born charges found by perturbation theory with r²SCAN.", "By direction, the solution came to 3.90 W/(m K) along a, 5.04 along b and 8.85 along c.", "The heat capacity is 2.93 MJ/(m³ K). In displacements as large as classical thermal motion's, the cubic forces are 26% of the harmonic ones. The strongest bonds set that figure, which says little of a loosely held atom. Over all the modes, most of which carry little heat, the phonons' widths are on average 8.3% of their frequencies, and would be 5.5% without four-phonon scattering. Four-phonon collisions make 27% of the scattering of those that carry the heat.", "Half of the heat is carried by phonons below 97 cm⁻¹, and nine tenths below 227, in a spectrum that reaches 2147 and whose widest gap runs from 1119 to 1271. Half is carried by free paths of over 21 nm, in modes that hold 0.76% of the heat capacity. Half is carried by phonons that are faster than 4.6 km/s, and half by those that live longer than 4.1 ps. These medians follow whichever modes still carry the heat, so more scattering can raise them. Those figures are of the mean over directions. In the worst one, half of the heat is carried by modes that hold 0.19% of the heat capacity, and the carriers' velocities have a median component that way of 3.7 km/s, and their lifetimes a median of 5.2 ps. In the best, those are 0.54%, 4.7 km/s and 3.6 ps.", "By frequency, in steps of 50 cm⁻¹ from zero, the shares of the heat are 14, 40, 19, 13, 6, 2, 1 and 1%, with 5% above 400. By branch, counted from the lowest at each wavevector, the first 6 carry 20, 24, 23, 6, 6 and 5%, and the other 66 together 17%.", "These are the 8 modes with the largest shares of the heat on this mesh of 245 wavevectors, each with its number of equivalent wavevectors, its frequency, speed and lifetime, and their joint share: branch 3 at q = (0, 0, 1/7), ×2, 80 cm⁻¹, 9.4 km/s, 14 ps, 6.5%; branch 2 at q = (0, 0, 1/7), ×2, 40 cm⁻¹, 4.9 km/s, 30 ps, 3.6%; branch 3 at q = (1/7, 0, 1/7), ×4, 98 cm⁻¹, 7.8 km/s, 6.2 ps, 3.6%; branch 1 at q = (1/7, 0, 0), ×2, 41 cm⁻¹, 4.5 km/s, 28 ps, 3.1%; branch 3 at q = (0, 1/5, 1/7), ×4, 94 cm⁻¹, 7.7 km/s, 5.1 ps, 2.9%; branch 2 at q = (1/7, 1/5, 1/7), ×8, 87 cm⁻¹, 5.6 km/s, 5.3 ps, 2.8%; branch 1 at q = (0, 1/5, 0), ×2, 38 cm⁻¹, 4.2 km/s, 20 ps, 2.0%; branch 2 at q = (0, 1/5, 0), ×2, 46 cm⁻¹, 4.8 km/s, 15 ps, 2.0%. The modes nearest Γ also stand for the longer waves that the mesh misses, so their shares, and those of the lowest frequencies, depend on the mesh. The four-phonon rates are sampled at random, so the lifetime and share of a mode that is scattered mostly that way can be far off.", "It would be 37% higher without four-phonon scattering, the same with one isotope of each element, and the same by relaxation times, which treat every collision as resisting the flow. Tunnelling between modes gives 17% of it, or 0.99 W/(m K), which is left out of the shares of the heat above. Our own correction for the longest sound waves, which phono3py's mesh samples poorly, gives 14% of the conductivity. In grains of 100 nm, whose walls scatter every phonon, it is 4.68 W/(m K), or 79% as much. That includes 0.99 W/(m K) of tunnelling, which was calculated again with the walls' scattering added to the modes' widths. Of the heat in those grains, tunnelling aside, half is carried below 112 cm⁻¹ and nine tenths below 275, and the lowest three branches carry 58%. With tunnelling, the conductivity within such a grain is 3.04 W/(m K) along a, 4.14 along b and 6.86 along c. Tunnelling isn't calculated again for the mean values without four-phonon scattering and with one isotope of each element, but is held at 0.99 W/(m K).", "By the fitted force constants, the lowest optical mode at Γ is 124 cm⁻¹, moving the atoms mostly along c, with 93% of its kinetic energy on Al (65% on Al2 and 28% on Al1); and the lowest mode of the waves that double the cell, at q = (1/2, 0, 0), is 87 cm⁻¹, moving the atoms mostly along c, with 83% of its kinetic energy on Al (54% on Al2 and 29% on Al1) and 17% on H. A mode can be low because its atoms are heavy, so these shares needn't show which atom is held most loosely.", "At 600 K its phonons are strongly damped. Heat then also shifts their frequencies, which is left out, and can change the value by a third or more. Hydrogen's zero-point motion is large, and its effect on the force constants is left out. In our test, r²SCAN gave LiH 1.5 times its measured conductivity, and NaH 3 times a pressed pellet's.", "A separate calculation of its harmonic spectrum, by frozen waves, found no imaginary mode at its own wavevectors.", "The remaining notes are on the crystal's structure and ground state.", "The crystal lies 15 meV per atom above another structure of this formula, one from the Materials Project in space group R-3c."]}, "run_times": {"this_property": ["Drawing of randomly displaced supercells: 2 s on 4 vCPUs (AMD EPYC).", "r²SCAN single point, 62 runs: from 4 s (72 atoms, 12 k-points) to 17 s (96 atoms, 12 k-points) on 16 vCPUs, summing to 10 min.", "r²SCAN DFPT permittivity and Born charges with their ground state (24 atoms, 54 k-points, further k-points of its own for the field's response): 9 s on 16 vCPUs (AMD EPYC).", "phono3py and FourPhonon, phonon Boltzmann transport with three-phonon scattering and randomly sampled four-phonon processes, after a fit of force constants to given forces (24 atoms, 245 three-phonon q-points): 4.7 min on 16 vCPUs (AMD EPYC).", "Together these used 4.0 vCPU-hours."]}}